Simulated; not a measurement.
{"formula": "HfZrPd2Cu2In2", "space_group": "P-4m2", "property": "Bader charges", "method": {"name": "r²SCAN, with Bader's analysis of the density", "program": "our DFT code", "known_error": "In our tests on over 100 crystals, our DFT code's and VASP's mean charges of an element differed by 0.01 e in the median, and by about 0.3 e at most, in perchlorates, where our DFT code's match a calculation with all the electrons."}, "notes": ["Sites are numbered by element in the order of the structure's list, and are given only where an element's atoms differ by 0.05 e or more.", "A Bader charge is not an oxidation state: in a salt it's usually smaller, and in an alloy it also counts how the atoms share the space.", "Our own script averages the atoms' charges, and gives any maximum of the density on a bond between two like atoms of a non-metal or metalloid to those atoms.", "Electrons between the atoms, as in an electride, count as an atom's unless the density has a maximum there.", "The values leave out spin–orbit coupling."], "structure": {"cell": {"a": 4.567, "c": 6.508}, "sites": [["Hf", "1a", 0, 0, 0], ["Zr", "1c", 0.5, 0.5, 0.5], ["Pd", "2g", 0, 0.5, 0.2456], ["Cu", "2g", 0, 0.5, 0.7547], ["In", "1b", 0.5, 0.5, 0], ["In", "1d", 0, 0, 0.5]], "relaxed_in": "r²SCAN", "starting_structure": "a calculated one from the Open Quantum Materials Database"}, "values": {"mean_charges_e": {"Hf": 1.63, "Zr": 1.58, "Pd": -1.2, "Cu": -0.53, "In": 0.12}, "charges_of_unlike_sites_e": {"In1": 0.16, "In2": 0.09}, "mean_basin_volumes_Å3": {"Hf": 14.0, "Zr": 14.2, "Pd": 20.2, "Cu": 15.5, "In": 18.1}}, "ground_state": {"method": "r²SCAN", "program": "our DFT code", "energy_above_hull_meV_per_atom": 3, "magnetic_order": "none"}, "run_times": {"this_property": ["Our DFT code, r²SCAN single point with Bader charges (8 atoms, 640 k-points): 43 s on 4 vCPUs (AMD EPYC)."]}}